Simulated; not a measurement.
{"formula": "LaCo3Ga2", "space_group": "P6/mmm", "property": "orbital make-up of the electronic states", "method": {"name": "r²SCAN, with Löwdin's projections of the states", "program": "our DFT code", "known_error": "In our tests on 61 crystals, our DFT code and VASP agreed within 0.05 eV on a centre and 1 point on a share nine times in ten, but another choice of orbitals often changes a share by 10 to 60% of itself, and typically moves a centre by 0.1 eV, or by 0.3 for an early metal's d and 0.7 for a metal's p."}, "notes": ["Our DFT code projects the states on free atoms' orbitals, made orthogonal by Löwdin's method, and our own script averages over energy, so counts and shares are approximate.", "A shell's centre is the mean energy of the middle 80% of its filled states, over all its element's atoms, and its marks are the means around their 10% and 90% points. Its count includes its share of the bonds, so a formally empty shell has one too.", "Energies are from the Fermi level, and states are counted down to −12 eV, or −17 for La 5d, Ga 4s and Ga 4p. A shell may have gaps between its marks, so its centre is a mean and needn't be a level. Weight in a distant band can pull a mark far out, and the centre too.", "Densities of states are of both spins, and are converged to about 5%, except beside narrow peaks and in dips. Those at the Fermi level are averaged over about 0.1 eV, so beside a steep edge they take in its tail.", "The rest of the states lies in shells that aren't named, such as most elements' outer s, or in no orbital, as between the atoms. Most metals' empty p shells aren't projected on, so their neighbours' counts and shares take in part of that weight.", "The d shell of La is wide enough to take in part of the neighbours' states, so its weight in the filled states and at the Fermi level can be too high.", "The f shell of La is empty in the free atom, so its count is mixed in from other states, and its weight in the filled states and at the Fermi level depends much on the projection.", "The remaining notes are on the crystal's structure and ground state.", "A crystal with this formula and space group has been made, but this one began from another, predicted structure, and needn't have the same arrangement of atoms.", "r²SCAN puts the magnetic metals Cr, Fe and Co too low in energy beside many of their compounds, so one that has been made can seem unstable, most of all where that element is among its competing phases.", "r²SCAN can give a metal moments that are too large, or that the real one lacks, and can choose the wrong order."], "structure": {"cell": {"a": 5.379, "c": 3.786}, "sites": [["La", "1a", 0, 0, 0], ["Co", "3g", 0.5, 0, 0.5], ["Ga", "2c", "1/3", "2/3", 0]], "relaxed_in": "r²SCAN", "starting_structure": "a calculated one from the Alexandria database"}, "values": {"filled_shells": {"La 5d": {"electrons_per_atom": 2.4, "centre_eV": -2.48, "lower_mark_eV": -7.0, "upper_mark_eV": -0.5}, "La 4f": {"electrons_per_atom": 0.2, "centre_eV": -1.58, "lower_mark_eV": -4.2, "upper_mark_eV": -0.3}, "Co 3d": {"electrons_per_atom": 7.8, "centre_eV": -2.01, "lower_mark_eV": -3.5, "upper_mark_eV": -0.6}, "Ga 4s": {"electrons_per_atom": 1.2, "centre_eV": -7.02, "lower_mark_eV": -9.0, "upper_mark_eV": -3.3}, "Ga 4p": {"electrons_per_atom": 2.4, "centre_eV": -3.26, "lower_mark_eV": -8.0, "upper_mark_eV": -0.9}}, "states_at_the_fermi_level_per_eV_per_atom": 0.52, "mean_states_per_eV_per_atom_in_ranges_from_the_fermi_level": {"−1.5 to 0 eV": 1.1, "−0.3 to 0 eV": 0.61, "0 to 0.3 eV": 0.49, "0 to 1.5 eV": 0.7}, "shares_at_the_fermi_level_percent": {"Co 3d": 65, "Ga 4p": 14, "La 5d": 10, "Ga 4s": 2, "La 4f": 2, "the rest": 7}, "states_at_the_fermi_level_per_eV_per_atom_of_its_element": {"La 5d": 0.31, "La 4f": 0.055, "Co 3d": 0.67, "Ga 4s": 0.032, "Ga 4p": 0.22}}, "ground_state": {"method": "r²SCAN", "program": "our DFT code", "energy_above_hull_meV_per_atom": 176, "magnetic_order": "antiferromagnetic"}, "notes_on_the_results": {"notes": ["Within 1.5 eV of the Fermi level the density of states, per eV and atom and averaged over about 0.1 eV, is highest (1.77) at the lower end of that range. Within 1.5 eV of the Fermi level it is lowest (0.46) at +0.25 eV.", "The remaining notes are on the crystal's structure and ground state.", "Another structure of this formula, one built by analogy with a form of CeCo₃Ga₂, in space group P-62m, lies 29 meV per atom below the crystal."]}, "run_times": {"this_property": ["Our DFT code, r²SCAN single point with density of states (12 atoms, 320 k-points, 1,764-point k-mesh for the density of states, spin-polarised): 50 s on 16 vCPUs (Intel Xeon)."]}}